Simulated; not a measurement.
{"formula": "ScAl3", "space_group": "Pm-3m", "property": "relaxed structure and ground state", "method": {"name": "r²SCANh", "program": "dft", "in_general": "The crystal is relaxed with density functional theory in a plane-wave PAW code, using r²SCANh, a hybrid of r²SCAN with a tenth of exact exchange, with spin. DFT starts from a learned potential's guess (PET-MAD or PET-OMat) where that lies near the starting structure, and from the starting structure too where the guess goes far. A few collinear magnetic orders are tried wherever a moment survives, and the relaxation keeps the starting symmetry unless such an order lowers it. All this is at 0 K, for perfectly ordered crystals, without zero-point energy, spin–orbit coupling, a Hubbard U or long-range dispersion forces. Here r²SCAN relaxes each crystal first and searches its magnetic orders. r²SCANh then relaxes it again on a coarser k-mesh, and its energy is corrected to the usual mesh by the change that r²SCAN shows between the two. That leaves an error of about 2 meV per atom in an insulator, and up to 20 in a metal. Where both functionals give a crystal no moments and a gap of over 0.15 eV, and r²SCAN shows that the coarser mesh displaces its structure, that is corrected in the same way."}, "notes": ["r²SCANh began from r²SCAN's result, and ran on a coarser k-mesh. Its energy is corrected to the usual mesh by the change that r²SCAN shows between the two, which in a metal leaves it uncertain by 5 to 20 meV per atom."], "values": {"volume_Å3_per_atom": 17.01, "density_g_per_cm3": 3.07, "formation_energy_eV_per_atom": -0.492, "band_gap_eV": 0.0, "magnetic_order": "none"}, "structure": {"cell": {"a": 4.082}, "sites": [["Sc", "1a", 0, 0, 0], ["Al", "3c", 0, 0.5, 0.5]], "relaxed_in": "r²SCANh", "starting_structure": "a calculated one from the Materials Project", "before_relaxation": {"space_group": "Pm-3m", "cell": {"a": 4.088}, "sites": [["Sc", "1a", 0, 0, 0], ["Al", "3c", 0, 0.5, 0.5]]}}, "notes_on_the_results": {"notes": ["Relaxed ScAl₃: space group Pm-3m, 4 atoms in the primitive cell, 17.01 Å³ per atom, 3.07 g/cm³", "Neighbours: Sc has 12 Al at 2.89 Å [cuboctahedron]. Al has 4 Sc at 2.89 Å and 8 Al at 2.89 Å [cuboctahedron].", "Formation energy: −0.492 eV per atom, from hcp Sc (space group P6_3/mmc, ferromagnetic in the lowest state that our search found in r²SCANh, unlike the real metal; the moments lower it by about 75 meV per atom) and fcc Al (space group Fm-3m).", "Magnetism: no moments.", "r²SCAN had relaxed the crystal to 17.05 Å³ per atom.", "Band gap (r²SCANh): none, so it is a metal."]}, "run_times": {"this_calculation": ["r²SCAN single point, 5 runs (4 atoms): from 1 s (500 k-points, spin-polarised, light settings) to 5 s (128 k-points, spin-polarised) on 4 vCPUs, summing to 14 s.", "r²SCAN relaxation, 2 runs (4 atoms, 4 steps): 2 s (9×9×9 k-mesh) and 6 s (3,456 k-points) on 4 vCPUs (AMD EPYC).", "r²SCANh relaxation (4 atoms, 500 k-points, 4 steps): 28 s on 16 vCPUs (AMD EPYC).", "Together these used 8.9 vCPU-minutes."]}}